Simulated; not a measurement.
{"formula": "Ta6Nb5Sb", "space_group": "Immm", "property": "plasma frequency and Fermi velocity", "method": {"name": "r²SCAN", "program": "The DFT code and BoltzTraP2 26.3.1", "known_error": "In our tests on 28 metals, its plasma frequencies missed the measured ones by 13% in the median and were mostly too high, most of all in the magnets Fe and FeSn, at 1.7 and 2.6 times the measured."}, "notes": ["BoltzTraP2 interpolated the bands from 2823 irreducible k-points. The sums over the Fermi surface are at 300 K, without spin–orbit coupling. The plasma frequency is Drude's, unscreened. All electrons are taken to have one mean free path λ, which isn't calculated. Correlations that make electrons heavier are left out."], "structure": {"cell": {"a": 4.675, "b": 9.385, "c": 9.979}, "sites": [["Ta", "4g", 0, 0.2536, 0], ["Ta", "8l", 0, 0.2542, 0.3308], ["Nb", "2b", 0, 0.5, 0.5], ["Nb", "4i", 0, 0, 0.1664], ["Nb", "4j", 0.5, 0, 0.3273], ["Sb", "2c", 0.5, 0.5, 0]], "relaxed_in": "r²SCAN", "starting_structure": "a calculated one from the Alexandria database"}, "values": {"plasma_frequency_eV": 3.07, "rms_fermi_velocity_1e5_m_per_s": 2.47, "resistivity_times_mean_free_path_1e-16_ohm_m2": 14.2, "lowest_plasma_frequency_eV": 2.94, "highest_plasma_frequency_eV": 3.15, "resistivity_times_mean_free_path_along_best_axis_1e-16_ohm_m2": 14.0, "resistivity_times_mean_free_path_along_worst_axis_1e-16_ohm_m2": 14.3}, "ground_state": {"method": "r²SCAN", "program": "dft", "energy_above_hull_meV_per_atom": 103, "magnetic_order": "none"}, "notes_on_the_results": {"notes": ["The plasma frequency is 3.15 eV along b, 3.11 along c and 2.94 along a, with a root mean square of 3.07. On their own k-mesh, these sums have 1.08 states per eV and atom at the Fermi level.", "The resistivity times λ is 14.0 × 10⁻¹⁶ Ω m² along b, 14.2 along a and 14.3 along c, with a harmonic mean of 14.2."]}, "run_times": {"this_property": ["r²SCAN single point with band energies, 11 runs (12 atoms, 288 k-points): from 14 s (bands at 72 k-points) to 43 s (bands at 941 k-points) on 16 vCPUs, summing to 5.2 min.", "BoltzTraP2, band interpolation and Boltzmann transport, 5 runs (12 atoms): from 4 s (10 bands, 72 irreducible k-points) to 57 s (10 bands, 2,823 irreducible k-points) on 4 vCPUs (AMD EPYC), summing to 79 s.", "Together these used 89 vCPU-minutes."]}}